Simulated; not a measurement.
{"formula": "Nb2SiTe4", "space_group": "P-1", "property": "effective masses", "method": {"name": "r²SCAN+rVV10 without spin–orbit coupling or phonons, as the bare bands' conductivity masses, averaged over each edge's carriers at 300 K", "program": "The DFT code and BoltzTraP2 26.3.1"}, "notes": ["A carrier's mass is the harmonic mean over directions.", "The distance to the next band is the least at one k-point, among the states within 0.1 eV of the edge.", "Spin–orbit coupling on its heavy atoms can change the masses markedly.", "Coordinates of k are in the reciprocal axes of the conventional cell."], "caution": "Some of these results are doubtful; see the notes after them.", "structure": {"cell": {"a": 6.359, "b": 7.52, "c": 7.925, "alpha": 74.66, "beta": 89.99, "gamma": 82.35}, "sites": [["Nb", "2i", 0.1032, 1.0003, 0.3378], ["Nb", "2i", 0.3966, -0.0004, 0.838], ["Si", "1a", 0, 0, 0], ["Si", "1f", 0.5, 0, 0.5], ["Te", "2i", 0.1829, 0.2614, 0.543], ["Te", "2i", 0.2345, 0.2619, 0.0421], ["Te", "2i", 0.2653, 0.7382, 0.6733], ["Te", "2i", 0.3176, 0.7382, 0.1748]], "relaxed_in": "r²SCAN+rVV10", "starting_structure": "a calculated one from the Materials Project"}, "values": {"electron_mass_mₑ": 0.43, "electron_masses_by_direction_mₑ": {"at 6° from a": 0.26, "at 6° from c": 0.39, "normal to the ac plane": 1.4}, "electron_mass_within_layers_mₑ": 0.31, "electron_density_of_states_mass_mₑ": 0.79, "effective_density_of_conduction_states_at_300_K_per_cm3": 1.8e+19, "conduction_bottom_at": "near k = (−0.02, 0.06, 0.24)", "distance_to_the_next_conduction_band_eV": 0.45, "hole_mass_mₑ": 0.9, "hole_masses_by_direction_mₑ": {"at 3° from c": 0.56, "at 10° from the normal to the bc plane": 1.1, "at 15° from b": 1.5}, "hole_mass_within_layers_mₑ": 0.76, "hole_density_of_states_mass_mₑ": 1.6, "effective_density_of_valence_states_at_300_K_per_cm3": 4.9e+19, "valence_top_at": "near k = (0.13, −0.45, 0.02)", "distance_to_the_next_valence_band_eV": 0.67}, "ground_state": {"method": "r²SCAN+rVV10", "program": "dft", "energy_above_hull_meV_per_atom": 0, "magnetic_order": "none"}, "notes_on_the_results": {"notes": ["HSE06 puts the valence top at zone-boundary point k = (0, 0.5, 0), so the holes' masses may differ from these.", "The gap of these bands, 0.18 eV, is well under HSE06's with spin–orbit coupling, 0.35, so a light band's mass is probably too light.", "The remaining notes are on the crystal's structure and ground state.", "In r²SCAN+rVV10, a gap as narrow as this crystal's is often half the real one, or less."], "on_the_method": {"known_error": "These bands' gap is far from HSE06's, which our tests don't cover, and a light band's mass can then be off by a factor of two or more."}}, "run_times": {"this_property": ["r²SCAN+rVV10 single point with band energies, 6 runs (14 atoms, 72 k-points): from 10 s (bands at 2 k-points) to 32 s (bands at 320 k-points) on 16 vCPUs (AMD EPYC), summing to 2.3 min.", "BoltzTraP2, band interpolation and Boltzmann transport (14 atoms, 3 bands, 569 irreducible k-points): 6 s on 4 vCPUs (Intel Xeon).", "Together these used 37 vCPU-minutes."]}}